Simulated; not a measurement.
{"formula": "Ag3NbO4", "space_group": "Pmn2_1", "property": "refractive index and optical absorption", "method": {"name": "r²SCAN by independent particles, moved to HSE06's gap, without excitons, local fields, phonons or spin–orbit coupling", "program": "dft", "known_error": "In our tests on 54 crystals with direct gaps over 1.2 eV, it missed the refractive index measured below the gap by 3% on average, while Abbe numbers were about a quarter too high, and absorption near the edge was often only half the measured."}, "notes": ["The onsets share the error of HSE06's gap. In our tests on 25 oxides of early transition metals to which it gave 2 to 4 eV, HSE06 missed the measured gap, mostly an edge of absorption, by 0.4 eV on average, and was usually too wide.", "The remaining notes are on the crystal's structure and ground state.", "r²SCAN puts Cu's and Ag's filled d levels too high, so such a compound's gap is typically 0.8 to 1.5 eV too narrow, and can close."], "caution": "The crystal's structure or ground state is in some doubt; see the notes after the results.", "values": {"refractive_index_at_long_wavelengths": 2.11, "electronic_permittivity": 4.44, "refractive_index_at_589_nm": 2.18, "refractive_index_at_589_nm_by_polarisation": {"along a": 2.2, "along b": 2.17, "along c": 2.19}, "birefringence_at_long_wavelengths": 0.028, "birefringence_at_589_nm": 0.03, "abbe_number": null, "onset_of_direct_absorption_at_1_per_μm_eV": 3.36, "onset_above_band_gap_eV": 0.86, "onset_of_direct_absorption_at_10_per_μm_eV": 3.92, "direct_absorption_at_589_nm_per_μm": 0, "efficiency_of_an_ideal_solar_cell_0.5_μm_thick_by_direct_absorption_percent": 3.1}, "structure": {"cell": {"a": 7.294, "b": 6.641, "c": 5.384}, "sites": [["Ag", "2a", 0, 0.1925, 0], ["Ag", "4b", 0.1957, 0.1795, 0.4944], ["Nb", "2a", 0, 0.7019, 0.4383], ["O", "2a", 0, 0.4389, 0.5427], ["O", "2a", 0, 0.7101, 0.1], ["O", "4b", 0.2131, 0.8355, 0.5501]], "relaxed_in": "r²SCAN", "starting_structure": "a calculated one from the Alexandria database"}, "ground_state": {"method": "r²SCAN", "program": "dft", "energy_above_hull_meV_per_atom": 90, "magnetic_order": "none"}, "notes_on_the_results": {"notes": ["Every transition is moved up by 1.03 eV, which makes the least direct gap 2.50 eV, as in HSE06. That is also its band gap.", "The transition across r²SCAN's least direct gap, at Γ, is forbidden or nearly so: its Kane energy 2|p|²/m is under 0.01 eV. No transition at that point up to 3.0 eV higher has a mean Kane energy of 1 eV.", "Direct absorption that is under 1 per μm, but can still matter in a thick piece, begins at the least direct gap of 2.50 eV.", "Some polarisation reaches 1 per μm at 3.23 eV, and at 3.64 eV all of them do, a spread of 0.41 eV. By axis, it is first reached at 3.34 eV along a, 3.23 eV along b and 3.64 eV along c.", "Up to 10 eV, the mean ε₂, smoothed by 0.1 eV, has peaks of 2.1 at 4.2 eV, 5.1 at 6.3 eV and 4.9 at 8.4 eV.", "The mean index rises by 0.0663 from 656 to 486 nm, for an Abbe number of 17.9, which doesn't count, since the crystal absorbs at or near those wavelengths.", "Sunlight (AM1.5G) offers 6.2 mA/cm² above the band gap of 2.50 eV, of which a film 500 nm thick on a mirror, with no reflection at its front, absorbs 1.6. With only the radiative loss of a perfect absorber with that gap, a film's efficiency would be 3.1%.", "The remaining notes are on the crystal's structure and ground state.", "Another structure of this formula, one built by analogy with a form of Ag₃VO₄, in space group C2/c, lies 35 meV per atom below the crystal."]}, "run_times": {"this_property": ["HSE06 single point with band energies (16 atoms, 64 k-points, bands at 1 k-point): 56 s on 16 vCPUs (Intel Xeon).", "r²SCAN single point with independent-particle optics (16 atoms, 72 k-points, 36-point k-mesh for the optics, 158 bands, k·p interpolation between the k-points): 61 s on 4 vCPUs (AMD EPYC).", "r²SCAN single point with independent-particle optics (16 atoms, 72 k-points, 1 k-point for the optics, 32 empty bands): 27 s on 4 vCPUs (AMD EPYC).", "Together these used 21 vCPU-minutes."]}}